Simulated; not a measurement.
{"formula": "Cu2O", "space_group": "Imma", "property": "surface energy and work function", "of": {"face": "(1 0 1)", "termination": "half a plane of Cu, with Cu3O2 at 1.43 Å beneath it as cut"}, "method": {"name": "r²SCAN on a slab", "program": "dft", "known_error": "In our r²SCAN tests, work functions were 0.2 eV too low on average and up to 0.7 (37 faces of 16 crystals), and five elements' mean surface energies within 21% of measurement; compounds' are untested."}, "notes": ["The surface stress is rough: in our test on one face of a metal, it went from 0.8 to 1.9 N/m with the mesh and the thickness.", "The cut leaves half of one plane on each side, and a face that ends in a whole plane can have very different values.", "The cut breaks 7.3 Cu–Cu (2.62 Å) and 3.7 Cu–O (1.85 Å) bonds per nm², for the two new faces together.", "The slab is bare and stoichiometric. A learned potential (PET-OMat) chose its cut and starting positions, from which r²SCAN relaxed it, with its middle held. A reconstruction may have been missed, and no other thickness was tried.", "The remaining notes are on the crystal's structure and ground state.", "r²SCAN binds monovalent Cu in oxides too weakly against divalent Cu and the metal, by about 0.1 eV for each Cu atom in our test against measurement. So it makes Cu₂O unstable against CuO and Cu, though the real one is stable.", "r²SCAN puts Cu's and Ag's filled d levels too high, so such a compound's gap is typically 0.8 to 1.5 eV too narrow, and can close."], "caution": "Some of these results are doubtful; see the notes after them.", "structure": {"cell": {"a": 6.645, "b": 7.445, "c": 3.163}, "sites": [["Cu", "4a", 0, 0, 0], ["Cu", "4c", 0.25, 0.25, 0.25], ["O", "4e", 0, 0.25, 0.993]], "relaxed_in": "r²SCAN", "starting_structure": "a calculated one from the Open Quantum Materials Database", "slab": {"atoms": 60, "thickness_A": 14.3, "surface_cell": {"a": 5.23, "b": 10.47, "gamma": 89.3}}}, "values": {"surface_energy_J_per_m2": 0.43, "work_function_eV": null, "tensile_surface_stress_averaged_over_directions_N_per_m": 1.1, "outer_atoms_move_out_from_slab_middle_A": {"Cu": -1.15}}, "ground_state": {"method": "r²SCAN", "program": "dft", "energy_above_hull_meV_per_atom": 148, "magnetic_order": "none"}, "notes_on_the_results": {"notes": ["The crystal has next to no gap, but the slab has one of 0.35 eV, and its Fermi level is taken at the middle of that. So its levels are unreliable, and aren't given as values.", "Relaxing forms new Cu–O bonds of 1.89 Å in place of severed ones.", "It moves Cu atoms by up to 1.3 Å, so the values are of a face that has rearranged, and may no longer end as it was cut.", "The remaining notes are on the crystal's structure and ground state.", "The crystal's relaxation began in space group Pnma with 12 atoms in the primitive cell, and ended within 0.03 Å of the higher symmetry of space group Imma.", "Another structure of this formula, a measured one (COD 9007497) in space group Pn-3m, lies 122 meV per atom below the crystal."]}, "run_times": {"this_property": ["The learned potential PET-OMat, first guess at the structure, which DFT may not use (6 atoms): 20 s on 4 vCPUs (Intel Xeon).", "The learned potential PET-OMat, screening and relaxations of candidate slabs, 3 runs (at most 112 atoms): from 88 s (1 face) to 6.5 min (12 faces) on 16 vCPUs, summing to 9.8 min.", "r²SCAN relaxation in a fixed cell, 4 runs (cell with vacuum): from 74 s (36 atoms, 42 k-points, 6 steps) to 2.1 min (60 atoms, 30 k-points, 5 steps) on 16 vCPUs (Intel Xeon), summing to 7.4 min.", "r²SCAN single point, 7 runs: from 43 s (12 atoms, 1,440 k-points) to 3.0 min (36 atoms, 99 k-points, cell with vacuum) on 16 vCPUs (Intel Xeon), summing to 12 min.", "r²SCAN single point with band energies, 4 runs (cell with vacuum): from 1.8 min (36 atoms, 99 k-points, bands at 29 k-points) to 3.1 min (60 atoms, 72 k-points, bands at 16 k-points) on 16 vCPUs (Intel Xeon), summing to 11 min.", "Together these used 11 vCPU-hours.", "These runs were for 4 cuts of its faces together."]}}